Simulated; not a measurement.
{"formula": "Nb2PdSe2S4", "space_group": "C2/m", "property": "band gap", "method": {"name": "HSE06, without phonons or spin–orbit coupling", "program": "dft", "known_error": "In our tests HSE06 closed several narrow gaps, of up to 0.3 eV, and an optical one of 0.75 eV. A zero can also be false where the real crystal has a lower symmetry."}, "notes": ["The calculation keeps the crystal's symmetry, so it could miss a gap that needs orbitals or charges to order, or atoms to pair."], "structure": {"cell": {"a": 12.221, "b": 3.307, "c": 9.982, "beta": 115}, "sites": [["Pd", "2a", 0, 0, 0], ["Nb", "4i", 0.3183, 0, 0.707], ["Se", "4i", 0.0026, 0, 0.2473], ["S", "4i", 0.2097, 0, 0.1251], ["S", "4i", 0.3334, 0, 0.4544]], "relaxed_in": "r²SCAN+rVV10", "starting_structure": "a calculated one from the Open Quantum Materials Database"}, "values": {"band_gap_eV": 0.0}, "ground_state": {"method": "r²SCAN+rVV10", "program": "dft", "energy_above_hull_meV_per_atom": 0, "band_gap_eV": 0.0, "magnetic_order": "none"}, "notes_on_the_results": {"notes": ["The valence and conduction bands overlap, by at least 0.55 eV."]}, "run_times": {"this_property": ["HSE06 single point with band energies (9 atoms, 108 k-points, bands at 13 k-points): 4.0 min on 16 vCPUs (AMD EPYC).", "HSE06 single point (9 atoms, 108 k-points): 90 s on 16 vCPUs (AMD EPYC).", "Together these used 89 vCPU-minutes."]}}